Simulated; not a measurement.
{"formula": "BaGdO3", "space_group": "Imma", "property": "electric field gradients and quadrupole couplings", "method": {"name": "r²SCAN", "program": "dft", "known_error": "In our tests on 74 crystals, none a known magnet or with a U, 83 quadrupole couplings lay typically 10% from the measured ones, but small ones can be far off, and in four salts with nearly degenerate d orbitals Fe's Mössbauer splittings were mostly 1.6 to 3 times too large."}, "notes": ["The gradients are for atoms at rest. Vzz is the tensor's principal value of largest size. A coupling is the size of eQVzz/h, for the isotope's tabulated quadrupole moment Q (Stone, IAEA, INDC(NDS)-0833, 2021). A site's number counts its element's sites in the structure's order.", "Spin–orbit coupling is left out, which can move the gradients at and beside Gd. In our tests it moved some heavy elements' by next to nothing, and Bi's in Bi₂Se₃ by over half.", "The gradient at Gd is less sure than the known error says: in our tests on three metals, Gd's was 0.4 to 1.6 times the measured one.", "The gradients are those of the magnetic state, whose order, uneven filling of the orbitals or slight distortion can give a site a gradient or an asymmetry that the structure's symmetry forbids. Where it makes a site's atoms differ, the largest is given. An NQR line leaves out the hyperfine field of that order, which would split it.", "The remaining notes are on the crystal's structure and ground state.", "Without a U, r²SCAN can turn an insulating oxide or halide with moments into a metal.", "r²SCAN can choose the wrong magnetic order in a metal."], "caution": "Some of these results are doubtful; see the notes after them.", "values": {"sites": {"Ba": {"Vzz_1e21_V_per_m2": -6.46, "asymmetry": 0.65, "isotope": "137Ba", "quadrupole_coupling_size_MHz": 36.9, "highest_NQR_line_MHz": 19.7}, "Gd": {"Vzz_1e21_V_per_m2": -3.77, "asymmetry": 0.36, "isotope": "155Gd", "quadrupole_coupling_size_MHz": 116, "highest_NQR_line_MHz": 59.2}, "O1": {"Vzz_1e21_V_per_m2": 5.04, "asymmetry": 0.13, "Vzz_axis": "along b", "isotope": "17O", "quadrupole_coupling_size_MHz": 3.12, "highest_NQR_line_MHz": 0.932}, "O2": {"Vzz_1e21_V_per_m2": 4.83, "asymmetry": 0.05, "Vzz_axis": "towards a neighbouring Gd", "isotope": "17O", "quadrupole_coupling_size_MHz": 2.99, "highest_NQR_line_MHz": 0.897}}}, "structure": {"cell": {"a": 6.159, "b": 8.713, "c": 6.236}, "sites": [["Ba", "4e", 0, 0.25, 0.4918], ["Gd", "4a", 0, 0, 0], ["O", "4e", 0, 0.25, 0.9237], ["O", "8g", 0.25, 0.0431, 0.25]], "relaxed_in": "r²SCAN", "starting_structure": "a guess, made by putting other elements into another crystal's structure, and relaxing or resizing it with learned potentials"}, "ground_state": {"method": "r²SCAN", "program": "dft", "energy_above_hull_meV_per_atom": 121, "magnetic_order": "ferromagnetic"}, "notes_on_the_results": {"notes": ["By Löwdin's projections, O1's p orbital along the axis of Vzz holds 1.49 electrons, and the two across it 1.68 each on average; O2's p orbital along the axis of Vzz holds 1.49 electrons, and the two across it 1.69 each on average. These counts move charge from anions to cations, so they compare only between sites with like neighbours, and to about 0.03 electron. In our tests an imbalance of under 0.2 electron followed the gradient poorly.", "At Ba and Gd, a coarser mesh of k-points may change the gradient by up to a quarter, or by 0.04 × 10²¹ V/m² where it is small."]}, "run_times": {"this_property": ["r²SCAN single point with electric field gradients, 2 runs (10 atoms, spin-polarised): 51 s (1,152 k-points) and 76 s (13×13×13 k-mesh) on 16 vCPUs (AMD EPYC).", "r²SCAN single point (10 atoms, 8×8×8 k-mesh, spin-polarised): 33 s on 16 vCPUs (AMD EPYC).", "Together these used 43 vCPU-minutes."]}}